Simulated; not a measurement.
{"formula": "ScIrIn2", "space_group": "Cmcm", "property": "optical response and colour of a metal", "method": {"name": "r²SCAN", "program": "dft", "known_error": "In our tests on 21 metals, its reflectance near 633 nm missed the measured one by 4 percentage points in the median, but by 19 to 28 in copper, TiN and AuAl₂, and in an earlier test by 38 in VN."}, "notes": ["The spectrum is that of independent particles, without local fields or spin–orbit coupling. The free electrons' damping isn't calculated, but taken as 0.1 eV. The transitions between bands are smeared by 0.1 eV, and their lifetimes, which would smooth peaks and dips, are left out.", "A reflectance is a flat surface's at normal incidence, and the colour is that of its mirror reflection in daylight. They and ε are means over polarisations. The film is free-standing and has that mean ε, and the sunlight is AM1.5G. The sphere is far smaller than the wavelength, and a value for a range is a mean over photon energy.", "The lowest plasmon is taken as the first energy at which ε₁ rises through zero with an ε₂ under 2, or under 5 if that zero is sharp. The strongest peak of energy loss can lie far higher. Over 8 eV ε₁ often grazes zero, so the plasmon can be many eV wide, and another zero could have counted. Its energy hasn't been tested against measurement."], "structure": {"cell": {"a": 3.843, "b": 9.914, "c": 8.598}, "sites": [["Sc", "4c", 0, 0.0726, 0.25], ["Ir", "4c", 0, 0.7642, 0.25], ["In", "8f", 0, 0.36, 0.0467]], "relaxed_in": "r²SCAN", "starting_structure": "a guess, made by putting other elements into a known structure and scaling its cell"}, "values": {"unscreened_plasma_energy_of_free_electrons_eV": 4.29, "least_unscreened_plasma_energy_over_polarisations_eV": 3.89, "polarisation_of_plasmon_and_onset": "along c", "lowest_plasmon_eV": 12.66, "interband_onset_eV": null, "reflectance_percent": {"450 nm": 53, "550 nm": 51, "633 nm": 52, "650 nm": 52}, "permittivity_at_633_nm": {"ε1": 6.3, "ε2": 22}, "interband_ε2": {"0.5 eV": 46, "0.75 eV": 28, "1 eV": 17, "1.25 eV": 15, "1.5 eV": 19, "2 eV": 21, "3 eV": 18, "5 eV": 8.0}, "colour_CIELAB": {"L*": 77, "a*": 0, "b*": -2, "C*": 2}, "sunlight_absorbed_by_an_opaque_piece_percent": 46, "daylight_through_a_10_nm_film_percent": 21, "width_of_hyperbolic_range_eV": 0.0, "absorption_of_a_small_sphere_in_water_um2_per_um3": {"400 to 700 nm": 12, "700 to 1350 nm": 6.1}, "mean_interband_ε2_from_800_to_2500_nm": 23}, "ground_state": {"method": "r²SCAN", "program": "dft", "energy_above_hull_meV_per_atom": 31, "magnetic_order": "none"}, "notes_on_the_results": {"notes": ["The free electrons' plasma energy is 4.29 eV (4.1 along a, 3.9 along b and 4.9 along c). The plasmon is given for light polarised along c, where the crystal conducts best. That polarisation's ε₁ first rises through zero at 1.24 eV, but with an ε₂ of 16 that is too damped to count as a plasmon. The lowest zero that is sharp, or has little loss, is the plasmon at 12.66 eV.", "Up to 8 eV, the mean ε₂ of the transitions between bands has a local peak of 22 at 2.4 eV. For light polarised along c, the ε₂ of the transitions between bands is already over 1 at 0.3 eV, the lowest energy that is looked at, so no onset is given. A clear window, in which it stays under 1 just above the plasmon, is looked for only where the plasmon lies under 5 eV.", "The absorption of a small sphere of it in water has no strong, clear peak between 0.5 and 5 eV, but rises to 64 μm² per μm³ by 5 eV. The sphere's plasmon needs ε₁ near −3.5 and a small ε₂.", "From 2.62 eV to 2.95 eV, ε₁ is negative for one polarisation and positive for another, and that is the widest of several such stretches. But to count as hyperbolic it has to be larger in size than ε₂ in both, and no such range is 0.05 eV wide. Within that stretch it comes nearest at 2.80 eV, where ε is 0.07 + 21i along a, 2.7 + 17i along b and −1.7 + 19i along c."]}, "run_times": {"this_property": ["r²SCAN single point with independent-particle optics (8 atoms, 432 k-points, 216-point k-mesh for the optics, 124 bands, k·p interpolation between the k-points): 1.8 min on 4 vCPUs (AMD EPYC)."]}}